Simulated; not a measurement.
{"formula": "C17H19ClN2Ti", "space_group": "P-1", "property": "relaxed structure and formation energy", "method": {"name": "r²SCAN+rVV10", "program": "dft", "known_error": "On molecular and organic crystals with hydrogen in our tests, none with a Hubbard U, it put 14 formation energies 0.1 eV per atom below their measured enthalpies, and made volumes 5% too small, on average. Its competing phases and elements may have used any of our builds. Put on one zero, their energies agreed within 0.13 meV per atom in nine of ten, but about one magnetic run in fifty ended in another state."}, "notes": ["DFT took every step of the relaxation. No distortion of lower symmetry was looked for, except any that an order of spins or orbitals brings, so the crystal may be unstable against one.", "The hull is built from a list of measured and predicted phases of these elements, in the same method. Most of those were relaxed by a learned potential and then loosely by DFT, which in a few left the potential's cell as it was.", "In our tests the cohesive energies of 22 transition metals missed by 0.4 eV per atom on average, and a compound carries its elements' errors in proportion.", "The formation energy leaves out zero-point energy, which matters with so much hydrogen.", "The cohesive energy is relative to free atoms, and not to free molecules.", "An organic compound can lie far above the hull and still keep, since its bonds change only over high barriers.", "The groups are judged by their atoms' distances, and leave out bonds to metals.", "A label such as N1 counts that element's sites, in the structure's order.", "Our list of phases has no other structure of this formula, so none was compared."], "caution": "Some of these results are doubtful; see the notes after them.", "values": {"formation_energy_eV_per_atom": -0.166, "energy_above_hull_meV_per_atom": 161, "cohesive_energy_eV_per_atom": 4.95, "band_gap_eV": 1.61, "gap_is_direct": true, "least_direct_gap_eV": 1.61, "density_g_per_cm3": 1.46, "volume_Å3_per_atom": 9.5, "magnetic_order": "none", "covalent_groups_of_non_metals_per_formula_unit": {"C7H4N2": 1, "C10H15": 1}, "dimensions_of_bonding": 0, "is_polar": false, "nearest_neighbours_Å": {"H–C": 1.08, "N–C": 1.16, "C–C": 1.38, "N–Ti": 1.93, "Ti–Cl": 2.3}, "neighbours": {"N1": "1 C at 1.38 Å and 2 Ti at 1.93 and 1.95 Å", "N2": "1 C at 1.16 Å", "H1, H2, H3, H4, H5, H6, H7, H8, H9, H10, H11, H12, H13, H14, H15, H16, H17, H18 and H19": "1 C at 1.08 to 1.10 Å", "Ti": "2 N at 1.93 and 1.95 Å (86° apart), 1 Cl at 2.30 Å and 5 C at 2.33 to 2.40 Å [2 more C at 3.01 to 3.08 Å]", "C1, C4, C7, C11 and C14": "3 H at 1.09 to 1.10 Å and 1 C at 1.49 Å", "C2, C3, C5, C9 and C10": "3 C at 1.42 to 1.49 Å and 1 Ti at 2.33 to 2.40 Å", "C6, C12, C13 and C17": "1 H at 1.08 Å and 2 C at 1.38 to 1.41 Å (C–C–C 120 to 121°)", "C8": "1 N at 1.38 Å and 2 C at 1.41 Å", "C15": "3 C (2 at 1.40 and 1 at 1.42 Å)", "C16": "1 N at 1.16 Å and 1 C at 1.42 Å (N–C–C 178°)", "Cl": "1 Ti at 2.30 Å"}, "shortest_distances_of_other_pairs_Å": {"Ti–Ti": 2.84}, "lowest_mixture_of_other_formulas": [{"formula": "CH4", "space_group": "I-43m", "share_of_atoms": 0.469, "formation_energy_eV_per_atom": -0.258, "structure_is_from": "the Materials Project"}, {"formula": "C", "share_of_atoms": 0.331}, {"formula": "NH4Cl", "space_group": "P-43m", "share_of_atoms": 0.15, "formation_energy_eV_per_atom": -0.706, "structure_is_from": "the Materials Project"}, {"formula": "TiN", "space_group": "Fm-3m", "share_of_atoms": 0.05, "formation_energy_eV_per_atom": -2.024, "structure_is_from": "the Materials Project"}], "energy_above_that_mixture_meV_per_atom": 161}, "structure": {"cell": {"a": 8.325, "b": 9.892, "c": 10.166, "alpha": 98.31, "beta": 92.7, "gamma": 112.61}, "sites": [["N", "2i", 0.1078, 0.0741, 0.4201], ["N", "2i", 0.3428, 0.5987, 0.0163], ["H", "2i", -0.0608, 0.4394, 0.1824], ["H", "2i", -0.0211, 0.4988, 0.646], ["H", "2i", 0.0462, 0.7301, 0.0047], ["H", "2i", 0.0728, 0.2672, 0.2785], ["H", "2i", 0.086, 0.9993, 0.891], ["H", "2i", 0.1434, 0.5891, 0.2305], ["H", "2i", 0.2114, 0.798, 0.1396], ["H", "2i", 0.1222, 0.9182, 0.0842], ["H", "2i", 0.3152, 0.0977, 0.9074], ["H", "2i", 0.2532, 0.5681, 0.5862], ["H", "2i", 0.2722, 0.3888, 0.1173], ["H", "2i", 0.2065, -0.0283, 0.759], ["H", "2i", 0.2873, 0.4336, 0.4711], ["H", "2i", 0.3951, 0.0332, 0.3615], ["H", "2i", 0.449, 0.5399, 0.6041], ["H", "2i", 0.4907, 0.2933, 0.5633], ["H", "2i", 0.4065, 0.8472, 0.7989], ["H", "2i", 0.4212, 0.1224, 0.621], ["H", "2i", 0.4482, 0.711, 0.2692], ["Ti", "2i", 0.0094, 0.137, 0.5731], ["C", "2i", 0.0117, 0.5379, 0.2588], ["C", "2i", 0.0477, 0.2399, 0.8065], ["C", "2i", 0.0809, 0.3593, 0.7344], ["C", "2i", 0.0907, 0.8051, 0.1015], ["C", "2i", 0.1743, 0.1785, 0.7803], ["C", "2i", 0.1869, 0.2427, 0.2604], ["C", "2i", 0.1959, 0.055, 0.8373], ["C", "2i", 0.2192, 0.1411, 0.3307], ["C", "2i", 0.2288, 0.3725, 0.6648], ["C", "2i", 0.2868, 0.2608, 0.6925], ["C", "2i", 0.3078, 0.4837, 0.5769], ["C", "2i", 0.2968, 0.3097, 0.1701], ["C", "2i", 0.3678, 0.1098, 0.307], ["C", "2i", 0.4453, 0.2399, 0.6487], ["C", "2i", 0.4442, 0.2771, 0.148], ["C", "2i", 0.4395, 0.6531, 0.9424], ["C", "2i", 0.4785, 0.1765, 0.2171], ["Cl", "2i", 0.2054, 0.8013, 0.5178]], "relaxed_in": "r²SCAN+rVV10", "before_relaxation": {"source": "a measured one from the Crystallography Open Database", "space_group": "P-1", "cell": {"a": 8.472, "b": 10.036, "c": 10.142, "alpha": 98.36, "beta": 91.79, "gamma": 110.62}, "sites": [["N", "2i", 0.1046, 0.0671, 0.4185], ["N", "2i", 0.3532, 0.5994, 0.0098], ["H", "2i", 0.0041, 0.4963, 0.1658], ["H", "2i", 0.0248, 0.5233, 0.6852], ["H", "2i", 0.0332, 0.7902, 0.0098], ["H", "2i", 0.0914, 0.2653, 0.2828], ["H", "2i", 0.0909, 0.9695, 0.8167], ["H", "2i", 0.1373, 0.5985, 0.2817], ["H", "2i", 0.155, 0.7458, 0.0986], ["H", "2i", 0.1585, 0.9047, 0.1236], ["H", "2i", 0.2152, 0.0826, 0.9318], ["H", "2i", 0.2265, 0.5319, 0.5696], ["H", "2i", 0.2754, 0.3778, 0.1344], ["H", "2i", 0.2854, 0.0325, 0.8], ["H", "2i", 0.2881, 0.4211, 0.4812], ["H", "2i", 0.3817, 0.0335, 0.3439], ["H", "2i", 0.4061, 0.5271, 0.6035], ["H", "2i", 0.4283, 0.2151, 0.5466], ["H", "2i", 0.4347, 0.8517, 0.8018], ["H", "2i", 0.4431, 0.1481, 0.6747], ["H", "2i", 0.47, 0.6851, 0.3218], ["Ti", "2i", 0.0075, 0.1344, 0.5721], ["C", "2i", 0.019, 0.5458, 0.2564], ["C", "2i", 0.0453, 0.2354, 0.8044], ["C", "2i", 0.0741, 0.3518, 0.7332], ["C", "2i", 0.0874, 0.805, 0.098], ["C", "2i", 0.1687, 0.1737, 0.7762], ["C", "2i", 0.1859, 0.2411, 0.2656], ["C", "2i", 0.1922, 0.0539, 0.8366], ["C", "2i", 0.2164, 0.1363, 0.329], ["C", "2i", 0.2162, 0.3611, 0.6597], ["C", "2i", 0.2761, 0.2516, 0.6865], ["C", "2i", 0.291, 0.4701, 0.5704], ["C", "2i", 0.2964, 0.3089, 0.177], ["C", "2i", 0.3599, 0.1027, 0.3023], ["C", "2i", 0.4334, 0.2306, 0.6426], ["C", "2i", 0.4376, 0.2739, 0.1523], ["C", "2i", 0.4461, 0.6544, 0.9388], ["C", "2i", 0.4697, 0.1711, 0.215], ["Cl", "2i", 0.1986, 0.7975, 0.5184]]}}, "measured": ["Measured at 200 K: a = 8.472 Å, b = 10.036 Å, c = 10.142 Å, α = 98.36°, β = 91.79° and γ = 110.62° (Vidal et al., Dalton transactions, 2013; COD 7022740). The relaxed volume is 4.5% smaller. In the measured cell, the relaxed fractional coordinates put every atom but H within 0.17 Å of its measured place, and every H within 0.86 Å. A measured place of H is often rough, above all where it was found with X-rays, which hardly see H and put it too near the atom that it is bonded to. One C atom's nearest N in the measured crystal lies at 1.13 Å, and in the relaxed one those two lie 1.16 Å apart. Either the calculation or the measurement may be at fault, since published coordinates are often much less sure than the cell."], "notes_on_the_results": {"notes": ["Through its 2 N and 1 Cl, Ti shares an edge with 1 Ti. That count leaves out C.", "The strongest bonds, judged by their lengths, form separate Ti₂C₃₄N₄H₃₈Cl₂ groups, and the shortest contact between those is H–H at 2.28 Å. Between atoms other than H it is N–C at 3.36 Å.", "Started from a learned potential's guess instead, DFT ends with 12 of the 80 atoms over 0.15 Å from the places that are given, by up to 0.90 Å for H. That is 10 meV lower for all 80 atoms together.", "The formation energy is relative to N₂ molecules, H₂ molecules, ω-Ti (lower in r²SCAN+rVV10 than its usual form), graphite and Cl₂ molecules.", "No moments survive from a start with parallel spins.", "The band gap is direct, at Γ. The conduction bands are as low at the zone-boundary point k = (0.5, −0.5, 0.5), to within 0.01 eV. Here k is in the reciprocal axes of the conventional cell.", "In our tests on crystals of molecules, so narrow a gap in r²SCAN+rVV10 was typically 25 to 40% narrower than HSE06's."]}, "run_times": {"relaxation_and_ground_state": ["The learned potential PET-MAD, first guess at the structure, which DFT may not use (80 atoms): 55 s on 4 vCPUs (Intel Xeon).", "r²SCAN+rVV10 single point, 2 runs (80 atoms, spin-polarised): 12 s (12 k-points) and 32 s (18 k-points) on 16 vCPUs.", "r²SCAN+rVV10 relaxation, 7 runs (80 atoms): from 23 s (18 k-points, 2 steps) to 82 s (18 k-points, 9 steps) on 16 vCPUs (Intel Xeon), summing to 5.5 min.", "r²SCAN+rVV10 single point with band energies, 2 runs (80 atoms, 18 k-points): 43 s (bands at 37 k-points) and 49 s (bands at 69 k-points) on 16 vCPUs (Intel Xeon).", "Together these used 2.1 vCPU-hours."]}}